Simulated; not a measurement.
{"series": "Binding of L, with a charge of −1, to give Co(III) with 1 × L, at a net charge of +2", "what_changes": "the ligand L", "about": "These values are gathered from the members' own records, and the series may have further members that aren't given here. A pair of members is compared in the methods that have both. The methods disagree on it if two put it in opposite orders, each by more than any stated margin, and it's otherwise too close to tell if one is within that margin. Signs are counted likewise. A percentage is null where the mean size is within the margin. Agreement between methods doesn't show that they're right.", "quantities": [{"quantity": "log₁₀ K of binding, with 12 outer waters", "methods_and_checks": ["Single points in def2-TZVPD and SMD water, with any CCSD(T) in a local approximation (DLPNO) and near its basis limit, on B3LYP-D4's structures and vibrations of the lowest forms that a learned potential proposed, at 25 °C. Any CCSD(T) has ωB97M-V's outer waters. All methods share their arrangements, which scatter by about 6 kJ/mol a solute, so small differences between members may be chance. Against 553 binding constants that were measured, or follow from measured constants, ωB97M-V's values with 12 outer waters were 2.5 powers of ten off on average (50% of their mean size), with a mean error of +1.8. The other methods' average misses were: PBE0-D3(BJ) 3.3, r²SCAN-D4 2.9, CCSD(T) 2.5 (on 131). Between like-charged cases that differ only in the ion or the ligand, the 2741 changes were off by 67% of their measured mean size, and 92% of the 1754 of a power of ten or more had the right sign. Within one oxidation state, the 2708 changes were off by 67% of their measured mean size, and 92% of the 1736 of a power of ten or more had the right sign. The check of ωB97M-V, whose marks were 2 powers of ten, 50% and 85%, was missed."], "members": [{"member": "1,2,4-triazole, as C₂H₂N₃⁻", "note": "[Co(H₂O)₆]³⁺ + C₂H₂N₃⁻ ⇌ [Co(C₂H₃N₃)(OH)(H₂O)₄]²⁺ + H₂O.", "ωB97M-V": 12.3, "PBE0-D3(BJ)": 13.7, "r²SCAN-D4": 13.6, "CCSD(T)": 14.9}, {"member": "5-aminotetrazolate, as CH₂N₅⁻", "note": "[Co(H₂O)₆]³⁺ + CH₂N₅⁻ ⇌ [Co(CH₂N₅)(H₂O)₅]²⁺ + H₂O. For a cluster of [Co(CH₂N₅)(H₂O)₅]²⁺: Its CH₂N₅ has a spin population of 1.0 in ωB97M-V, and so is largely a radical. The centre's oxidation state is only formal. Its record lists a doubt.", "ωB97M-V": 10.9, "PBE0-D3(BJ)": 14.3, "r²SCAN-D4": 1.3}, {"member": "acetate, as C₂H₃O₂⁻", "note": "[Co(H₂O)₆]³⁺ + C₂H₃O₂⁻ ⇌ [Co(C₂H₃O₂)(H₂O)₅]²⁺ + H₂O. Its record lists a doubt.", "ωB97M-V": 5.0, "PBE0-D3(BJ)": 5.3, "r²SCAN-D4": 5.8, "CCSD(T)": 6.9}, {"member": "acetylacetonate, as C₅H₇O₂⁻", "note": "[Co(H₂O)₆]³⁺ + C₅H₇O₂⁻ ⇌ [Co(C₅H₇O₂)(H₂O)₄]²⁺ + 2 H₂O.", "ωB97M-V": 18.3, "PBE0-D3(BJ)": 19.7, "r²SCAN-D4": 20.3, "CCSD(T)": 20.8}, {"member": "benzotriazole, as C₆H₄N₃⁻", "note": "[Co(H₂O)₆]³⁺ + C₆H₄N₃⁻ ⇌ [Co(C₆H₅N₃)(OH)(H₂O)₄]²⁺ + H₂O.", "ωB97M-V": 10.4, "PBE0-D3(BJ)": 9.9, "r²SCAN-D4": 10.5}, {"member": "bromide, as Br⁻", "note": "[Co(H₂O)₆]³⁺ + Br⁻ ⇌ [CoBr(H₂O)₅]²⁺ + H₂O. Its record lists a doubt.", "ωB97M-V": -0.7, "PBE0-D3(BJ)": 0.1, "r²SCAN-D4": -0.1, "CCSD(T)": 5.1}, {"member": "chloride, as Cl⁻", "note": "[Co(H₂O)₆]³⁺ + Cl⁻ ⇌ [CoCl(H₂O)₅]²⁺ + H₂O. Its record lists a doubt.", "ωB97M-V": 0.8, "PBE0-D3(BJ)": 1.0, "r²SCAN-D4": 1.0, "CCSD(T)": 5.6}, {"member": "fluoride, as F⁻", "note": "[Co(H₂O)₆]³⁺ + F⁻ ⇌ [CoF(H₂O)₅]²⁺ + H₂O.", "ωB97M-V": 4.8, "PBE0-D3(BJ)": 4.6, "r²SCAN-D4": 5.2, "CCSD(T)": 7.4}, {"member": "glycinate, as C₂H₄NO₂⁻", "note": "[Co(H₂O)₆]³⁺ + C₂H₄NO₂⁻ ⇌ [Co(C₂H₄NO₂)(H₂O)₄]²⁺ + 2 H₂O.", "ωB97M-V": 18.6, "PBE0-D3(BJ)": 19.6, "r²SCAN-D4": 19.2, "CCSD(T)": 23.8}, {"member": "imidazole, as C₃H₃N₂⁻", "note": "[Co(H₂O)₆]³⁺ + C₃H₃N₂⁻ ⇌ [Co(C₃H₄N₂)(OH)(H₂O)₄]²⁺ + H₂O.", "ωB97M-V": 22.4, "PBE0-D3(BJ)": 22.5, "r²SCAN-D4": 23.0, "CCSD(T)": 25.4}, {"member": "nitrate, as NO₃⁻", "note": "[Co(H₂O)₆]³⁺ + NO₃⁻ ⇌ [Co(NO₃)(H₂O)₅]²⁺ + H₂O.", "ωB97M-V": 1.3, "PBE0-D3(BJ)": 2.3, "r²SCAN-D4": 3.3, "CCSD(T)": 3.5}, {"member": "peroxide, as HO₂⁻", "note": "[Co(H₂O)₆]³⁺ + HO₂⁻ ⇌ [Co(HO₂)(H₂O)₅]²⁺ + H₂O. For a cluster of [Co(HO₂)(H₂O)₅]²⁺: Its HO₂ has a spin population of 1.0 in ωB97M-V, and so is largely a radical. The centre's oxidation state is only formal. Its record lists a doubt.", "ωB97M-V": 17.9, "PBE0-D3(BJ)": 22.5, "r²SCAN-D4": 7.0}, {"member": "phosphate, as H₂PO₄⁻", "note": "[Co(H₂O)₆]³⁺ + H₂PO₄⁻ ⇌ [Co(H₂PO₄)(H₂O)₅]²⁺ + H₂O. Its record lists a doubt.", "ωB97M-V": 3.1, "PBE0-D3(BJ)": 3.2, "r²SCAN-D4": 2.7, "CCSD(T)": 3.7}, {"member": "pyrazole, as C₃H₃N₂⁻", "note": "[Co(H₂O)₆]³⁺ + C₃H₃N₂⁻ ⇌ [Co(C₃H₄N₂)(OH)(H₂O)₄]²⁺ + H₂O.", "ωB97M-V": 20.0, "PBE0-D3(BJ)": 19.5, "r²SCAN-D4": 19.1, "CCSD(T)": 22.3}, {"member": "silicate, as H₃SiO₄⁻", "note": "[Co(H₂O)₆]³⁺ + H₃SiO₄⁻ ⇌ [Co(H₃SiO₄)(H₂O)₅]²⁺ + H₂O.", "ωB97M-V": 6.4, "PBE0-D3(BJ)": 6.0, "r²SCAN-D4": 5.5, "CCSD(T)": 8.1}], "agreement": {"margin": 0.5, "all methods": {"on_each_member's_sign": {"agree": 14, "disagree": 1}, "on_each_pair's_order": {"agree": 79, "disagree": 20, "too_close_to_tell": 6}}, "PBE0-D3(BJ) against ωB97M-V": {"on_each_member's_sign": {"agree": 14, "disagree": 0, "too_close_to_tell": 1}, "on_each_pair's_order": {"agree": 94, "disagree": 3, "too_close_to_tell": 8}, "mean_difference": 0.847, "mean_absolute_difference_as_percent_of_the_mean_size": 10.4, "mean_absolute_difference_in_changes_between_members_as_percent_of_their_mean_size": 16.5}, "r²SCAN-D4 against ωB97M-V": {"on_each_member's_sign": {"agree": 14, "disagree": 0, "too_close_to_tell": 1}, "on_each_pair's_order": {"agree": 87, "disagree": 9, "too_close_to_tell": 9}, "mean_difference": -0.94, "mean_absolute_difference_as_percent_of_the_mean_size": 20.5, "mean_absolute_difference_in_changes_between_members_as_percent_of_their_mean_size": 37.7}, "CCSD(T) against ωB97M-V": {"on_each_member's_sign": {"agree": 11, "disagree": 1}, "on_each_pair's_order": {"agree": 57, "disagree": 4, "too_close_to_tell": 5}, "mean_difference": 2.93, "mean_absolute_difference_as_percent_of_the_mean_size": 31.0, "mean_absolute_difference_in_changes_between_members_as_percent_of_their_mean_size": 17.6}}}, {"quantity": "log₁₀ K of binding, with no outer waters", "methods_and_checks": ["Single points in def2-TZVPD and SMD water, with any CCSD(T) in a local approximation (DLPNO) and near its basis limit, on B3LYP-D4's structures and vibrations of the lowest forms that a learned potential proposed, at 25 °C. Each species' form was chosen by ωB97M-V, allowing for outer waters, and so needn't be its lowest without them, or in another method. Against 553 binding constants that were measured, or follow from measured constants, ωB97M-V's values with no outer waters were 9.3 powers of ten off on average (185% of their mean size), with a mean error of +9.3. The other methods' average misses were: PBE0-D3(BJ) 10.0, r²SCAN-D4 10.1, LC-ωPBE-D3(BJ) 10.4, CCSD(T) 9.1 (on 188). Between like-charged cases that differ only in the ion or the ligand, the 2741 changes were off by 121% of their measured mean size, and 93% of the 1754 of a power of ten or more had the right sign. Within one oxidation state, the 2708 changes were off by 120% of their measured mean size, and 93% of the 1736 of a power of ten or more had the right sign. The check of ωB97M-V, whose marks were 2 powers of ten, 50% and 85%, was missed."], "members": [{"member": "1,2,4-triazole, as C₂H₂N₃⁻", "note": "[Co(H₂O)₆]³⁺ + C₂H₂N₃⁻ ⇌ [Co(C₂H₃N₃)(OH)(H₂O)₄]²⁺ + H₂O.", "ωB97M-V": 26.4, "PBE0-D3(BJ)": 28.2, "r²SCAN-D4": 28.5, "LC-ωPBE-D3(BJ)": 29.9, "CCSD(T)": 29.1}, {"member": "5-aminotetrazolate, as CH₂N₅⁻", "note": "[Co(H₂O)₆]³⁺ + CH₂N₅⁻ ⇌ [Co(CH₂N₅)(H₂O)₅]²⁺ + H₂O. For [Co(CH₂N₅)(H₂O)₅]²⁺: Its CH₂N₅ has a spin population of 1.0 in ωB97M-V, and so is largely a radical. The centre's oxidation state is only formal. Its record lists a doubt.", "ωB97M-V": 27.0, "PBE0-D3(BJ)": 31.2, "r²SCAN-D4": 18.5, "LC-ωPBE-D3(BJ)": 26.8}, {"member": "acetate, as C₂H₃O₂⁻", "note": "[Co(H₂O)₆]³⁺ + C₂H₃O₂⁻ ⇌ [Co(C₂H₃O₂)(H₂O)₅]²⁺ + H₂O. Its record lists a doubt.", "ωB97M-V": 17.3, "PBE0-D3(BJ)": 18.5, "r²SCAN-D4": 19.6, "LC-ωPBE-D3(BJ)": 17.7, "CCSD(T)": 19.2}, {"member": "acetylacetonate, as C₅H₇O₂⁻", "note": "[Co(H₂O)₆]³⁺ + C₅H₇O₂⁻ ⇌ [Co(C₅H₇O₂)(H₂O)₄]²⁺ + 2 H₂O.", "ωB97M-V": 31.1, "PBE0-D3(BJ)": 32.2, "r²SCAN-D4": 33.6, "LC-ωPBE-D3(BJ)": 32.5, "CCSD(T)": 33.7}, {"member": "benzotriazole, as C₆H₄N₃⁻", "note": "[Co(H₂O)₆]³⁺ + C₆H₄N₃⁻ ⇌ [Co(C₆H₅N₃)(OH)(H₂O)₄]²⁺ + H₂O.", "ωB97M-V": 21.2, "PBE0-D3(BJ)": 22.6, "r²SCAN-D4": 23.0, "LC-ωPBE-D3(BJ)": 24.4}, {"member": "bromide, as Br⁻", "note": "[Co(H₂O)₆]³⁺ + Br⁻ ⇌ [CoBr(H₂O)₅]²⁺ + H₂O. Its record lists a doubt.", "ωB97M-V": 11.3, "PBE0-D3(BJ)": 12.8, "r²SCAN-D4": 12.6, "LC-ωPBE-D3(BJ)": 12.8, "CCSD(T)": 17.1}, {"member": "chloride, as Cl⁻", "note": "[Co(H₂O)₆]³⁺ + Cl⁻ ⇌ [CoCl(H₂O)₅]²⁺ + H₂O. Its record lists a doubt.", "ωB97M-V": 14.4, "PBE0-D3(BJ)": 15.7, "r²SCAN-D4": 15.7, "LC-ωPBE-D3(BJ)": 15.6, "CCSD(T)": 19.2}, {"member": "fluoride, as F⁻", "note": "[Co(H₂O)₆]³⁺ + F⁻ ⇌ [CoF(H₂O)₅]²⁺ + H₂O.", "ωB97M-V": 22.7, "PBE0-D3(BJ)": 22.7, "r²SCAN-D4": 24.1, "LC-ωPBE-D3(BJ)": 21.7, "CCSD(T)": 25.4}, {"member": "glycinate, as C₂H₄NO₂⁻", "note": "[Co(H₂O)₆]³⁺ + C₂H₄NO₂⁻ ⇌ [Co(C₂H₄NO₂)(H₂O)₄]²⁺ + 2 H₂O.", "ωB97M-V": 30.6, "PBE0-D3(BJ)": 32.1, "r²SCAN-D4": 32.1, "LC-ωPBE-D3(BJ)": 33.2, "CCSD(T)": 35.8}, {"member": "imidazole, as C₃H₃N₂⁻", "note": "[Co(H₂O)₆]³⁺ + C₃H₃N₂⁻ ⇌ [Co(C₃H₄N₂)(OH)(H₂O)₄]²⁺ + H₂O.", "ωB97M-V": 32.6, "PBE0-D3(BJ)": 33.8, "r²SCAN-D4": 34.1, "LC-ωPBE-D3(BJ)": 36.0, "CCSD(T)": 35.6}, {"member": "nitrate, as NO₃⁻", "note": "[Co(H₂O)₆]³⁺ + NO₃⁻ ⇌ [Co(NO₃)(H₂O)₅]²⁺ + H₂O.", "ωB97M-V": 5.6, "PBE0-D3(BJ)": 6.1, "r²SCAN-D4": 8.1, "LC-ωPBE-D3(BJ)": 5.3, "CCSD(T)": 7.8}, {"member": "peroxide, as HO₂⁻", "note": "[Co(H₂O)₆]³⁺ + HO₂⁻ ⇌ [Co(HO₂)(H₂O)₅]²⁺ + H₂O. For [Co(HO₂)(H₂O)₅]²⁺: Its HO₂ has a spin population of 1.0 in ωB97M-V, and so is largely a radical. The centre's oxidation state is only formal. Its record lists a doubt.", "ωB97M-V": 40.1, "PBE0-D3(BJ)": 45.5, "r²SCAN-D4": 32.8, "LC-ωPBE-D3(BJ)": 42.1}, {"member": "phosphate, as H₂PO₄⁻", "note": "[Co(H₂O)₆]³⁺ + H₂PO₄⁻ ⇌ [Co(H₂PO₄)(H₂O)₅]²⁺ + H₂O. Its record lists a doubt.", "ωB97M-V": 12.2, "PBE0-D3(BJ)": 13.2, "r²SCAN-D4": 13.4, "LC-ωPBE-D3(BJ)": 12.5, "CCSD(T)": 12.8}, {"member": "pyrazole, as C₃H₃N₂⁻", "note": "[Co(H₂O)₆]³⁺ + C₃H₃N₂⁻ ⇌ [Co(C₃H₄N₂)(OH)(H₂O)₄]²⁺ + H₂O.", "ωB97M-V": 32.8, "PBE0-D3(BJ)": 34.4, "r²SCAN-D4": 34.3, "LC-ωPBE-D3(BJ)": 36.1, "CCSD(T)": 35.1}, {"member": "silicate, as H₃SiO₄⁻", "note": "[Co(H₂O)₆]³⁺ + H₃SiO₄⁻ ⇌ [Co(H₃SiO₄)(H₂O)₅]²⁺ + H₂O.", "ωB97M-V": 20.5, "PBE0-D3(BJ)": 21.7, "r²SCAN-D4": 21.9, "LC-ωPBE-D3(BJ)": 21.2, "CCSD(T)": 22.2}], "agreement": {"margin": 0.5, "all methods": {"on_each_member's_sign": {"agree": 15, "disagree": 0}, "on_each_pair's_order": {"agree": 88, "disagree": 12, "too_close_to_tell": 5}}, "PBE0-D3(BJ) against ωB97M-V": {"on_each_member's_sign": {"agree": 15, "disagree": 0}, "on_each_pair's_order": {"agree": 101, "disagree": 0, "too_close_to_tell": 4}, "mean_difference": 1.66, "mean_absolute_difference_as_percent_of_the_mean_size": 7.2, "mean_absolute_difference_in_changes_between_members_as_percent_of_their_mean_size": 11.3}, "r²SCAN-D4 against ωB97M-V": {"on_each_member's_sign": {"agree": 15, "disagree": 0}, "on_each_pair's_order": {"agree": 94, "disagree": 8, "too_close_to_tell": 3}, "mean_difference": 0.433, "mean_absolute_difference_as_percent_of_the_mean_size": 11.0, "mean_absolute_difference_in_changes_between_members_as_percent_of_their_mean_size": 24.5}, "LC-ωPBE-D3(BJ) against ωB97M-V": {"on_each_member's_sign": {"agree": 15, "disagree": 0}, "on_each_pair's_order": {"agree": 99, "disagree": 2, "too_close_to_tell": 4}, "mean_difference": 1.47, "mean_absolute_difference_as_percent_of_the_mean_size": 7.2, "mean_absolute_difference_in_changes_between_members_as_percent_of_their_mean_size": 15.5}, "CCSD(T) against ωB97M-V": {"on_each_member's_sign": {"agree": 12, "disagree": 0}, "on_each_pair's_order": {"agree": 60, "disagree": 2, "too_close_to_tell": 4}, "mean_difference": 2.96, "mean_absolute_difference_as_percent_of_the_mean_size": 13.8, "mean_absolute_difference_in_changes_between_members_as_percent_of_their_mean_size": 15.6}}}, {"quantity": "the product's shortest bond from the centre to that ligand, in Å", "methods_and_checks": ["B3LYP-D4 in C-PCM water, with no outer waters. Each species' form was chosen by ωB97M-V, allowing for outer waters, and so needn't be its lowest without them, or in another method."], "members": [{"member": "1,2,4-triazole, as C₂H₂N₃⁻", "note": "In [Co(C₂H₃N₃)(OH)(H₂O)₄]²⁺.", "B3LYP-D4": 1.905}, {"member": "5-aminotetrazolate, as CH₂N₅⁻", "note": "In [Co(CH₂N₅)(H₂O)₅]²⁺. For [Co(CH₂N₅)(H₂O)₅]²⁺: Its CH₂N₅ has a spin population of 1.0 in ωB97M-V, and so is largely a radical. The centre's oxidation state is only formal.", "B3LYP-D4": 2.127}, {"member": "acetate, as C₂H₃O₂⁻", "note": "In [Co(C₂H₃O₂)(H₂O)₅]²⁺.", "B3LYP-D4": 1.874}, {"member": "acetylacetonate, as C₅H₇O₂⁻", "note": "In [Co(C₅H₇O₂)(H₂O)₄]²⁺.", "B3LYP-D4": 1.849}, {"member": "benzotriazole, as C₆H₄N₃⁻", "note": "In [Co(C₆H₅N₃)(OH)(H₂O)₄]²⁺.", "B3LYP-D4": 1.912}, {"member": "bromide, as Br⁻", "note": "In [CoBr(H₂O)₅]²⁺.", "B3LYP-D4": 2.375}, {"member": "chloride, as Cl⁻", "note": "In [CoCl(H₂O)₅]²⁺.", "B3LYP-D4": 2.213}, {"member": "fluoride, as F⁻", "note": "In [CoF(H₂O)₅]²⁺.", "B3LYP-D4": 1.807}, {"member": "glycinate, as C₂H₄NO₂⁻", "note": "In [Co(C₂H₄NO₂)(H₂O)₄]²⁺.", "B3LYP-D4": 1.858}, {"member": "imidazole, as C₃H₃N₂⁻", "note": "In [Co(C₃H₄N₂)(OH)(H₂O)₄]²⁺.", "B3LYP-D4": 1.898}, {"member": "nitrate, as NO₃⁻", "note": "In [Co(NO₃)(H₂O)₅]²⁺.", "B3LYP-D4": 1.9}, {"member": "peroxide, as HO₂⁻", "note": "In [Co(HO₂)(H₂O)₅]²⁺. For [Co(HO₂)(H₂O)₅]²⁺: Its HO₂ has a spin population of 1.0 in ωB97M-V, and so is largely a radical. The centre's oxidation state is only formal.", "B3LYP-D4": 2.156}, {"member": "phosphate, as H₂PO₄⁻", "note": "In [Co(H₂PO₄)(H₂O)₅]²⁺.", "B3LYP-D4": 1.882}, {"member": "pyrazole, as C₃H₃N₂⁻", "note": "In [Co(C₃H₄N₂)(OH)(H₂O)₄]²⁺.", "B3LYP-D4": 1.905}, {"member": "silicate, as H₃SiO₄⁻", "note": "In [Co(H₃SiO₄)(H₂O)₅]²⁺.", "B3LYP-D4": 1.858}]}]}